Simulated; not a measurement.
{"step": "Ru(acac)3* → Ru(CH3C(O)CHC(CH2)O)(acac)2* + H*", "covered_by": "Si*, 20 in the cell, or 12.6 a nm²", "abbreviations": {"acac": "acetylacetonate, C5H7O2"}, "face": "Ru(0001)", "about": "Part of a network of reactions for the thermal atomic layer deposition of Ru on itself. The slab was cut from the crystal at rev-vdW-DF2's lattice (a = 2.711, c = 4.276 Å), and is 6.4 Å thick, with its lowest 50% of atoms held. In rev-vdW-DF2's tests of this slab with Cl, CO and an adatom, a finer k-mesh than the energies' moved an energy of adsorption by up to 0.01 eV (0.5%), a wider cell (where the site was the same) by 0.01 eV (0.6%), and more held layers by 0.07 eV (3.3%), where the percentages are of those energies' mean size.", "method": "Plane-wave PAW DFT in our DFT code. rev-vdW-DF2 made the structures and vibrations, from starts that learned potentials proposed, and r²SCAN+rVV10, optB88-vdW and RPBE are single points on those structures. optB88-vdW is close kin to rev-vdW-DF2, so their agreement shows little. RPBE has no dispersion, so it binds large fragments too weakly, to the slab and to each other. A star marks what is adsorbed. Energies are electronic, with no zero-point energy unless they say so. PET-MAD ran with D3 dispersion. The slab is Ru100, with its lowest 50 atoms held, in a cell of 1.59 nm² by 30 Å, with a dipole correction. Its k-mesh is 2×2 shifted for structures and 3×3 shifted for energies, which are extrapolated from a Gaussian smearing of 0.2 eV. Each energy had a search for lower electronic states. rev-vdW-DF2's also tested for a magnet, and the other methods have spin only where it found one. In a bond or a structure the slab's atoms are marked (s) and the layer's (l), and z is from the slab's highest atom under the layer alone. Atoms count as bonded within 1.22 times the sum of their covalent radii plus 0.1 Å, and hollows of different stacking aren't told apart. Wavenumbers are with the slab held still, so by the reduced mass the stretch of a bond to one of its atoms is too low, by up to about half where that atom is much the lighter. The layer is held still too, so the stretch of a heavy atom's bond to one of its light atoms can be several times too low. The layer serves as the surface. Its atoms stay near their places in the lowest arrangement found in which all touch the slab, and none of the slab's moves by over about 1.8 Å. Each energy is taken against that layer alone. Whatever the equation names is added to the whole layer. Whether such a layer would form, or last at a process's temperature, isn't tested here. Each reactant and product is at its lowest found, in a cell of its own with the whole layer. But Ru(acac)3* was sought by landing the free molecule, so a lower form may lie behind a barrier. A path may pass through such a form, and the values still count from the given one.", "the_layer_alone_in_rev-vdW-DF2": {"copies_by_their_bonds": {"Si to 3 Ru": 17, "Si to 2 Ru": 3}, "contacts_of_bonding_length_between_copies": {"Si–Si": 27}}, "search": "The learned potential PET-MAD began 18 scans and 40 guesses with the bonds half made, and refined the lowest. Another search began from a low pose of Ru(acac)3* that DFT had relaxed. DFT tried only the lowest few paths, and a lower one may exist. Moves between sites are taken to be faster than the step.", "known_errors": ["Against 15 barriers of small molecules on Ru, Rh, Ir and NiAl, derived from measurements (three are those of functionals that match molecular beams, one of them RPBE), the mean absolute error was 0.41 eV (46% of the mean size) in rev-vdW-DF2, 0.50 (55%) in r²SCAN+rVV10, 0.35 (39%) in optB88-vdW and 0.16 (18%) in RPBE. On average rev-vdW-DF2 put the 7 from the gas 0.56 eV (77%) too low, the 5 splittings on the surface 0.29 eV (31%) too low and the 3 recombinations 0.28 eV (22%) too high. In rev-vdW-DF2, 29 differences between them of over 0.2 eV (0.87 on average) were 58% off, and 86% had the right sign. So rev-vdW-DF2 missed our pass mark (0.2 eV and 25%, with differences under 50% off and 85% right in sign). RPBE met it. Trends between faces are barely tested. No measured case had a halogen, a precursor or a large ligand, or was on Mo or a silicide.", "In all 26 whole reactions that were checked against tabulated enthalpies (of metal halides, carbonyls and RuO₄), all four methods put the way from the gaseous precursor to the film too far uphill, by a mean 1.6 to 1.9 eV a molecule (47% to 57% of the mean size). Their spread doesn't show this error, and how it's shared among the steps is unknown.", "That check is of clean faces. Among spectators only two values were checked, water's binding among O on Ru and CO's barrier to burning among O on Rh (with 0.44 of a layer, against the measured 0.5), and the mean absolute error was 0.18 eV (20% of the mean size) in rev-vdW-DF2, 0.33 (37%) in r²SCAN+rVV10, 0.18 (21%) in optB88-vdW and 0.27 (30%) in RPBE. These are too few for a pass.", "A lower arrangement may exist. A fragment that is no step's reactant has seldom had such a start.", "Of 161 random states and tops on covered faces, a search twice as long from another seed found one lower by over 0.1 eV for 29 (18%), by 1.12 eV at most, and only a higher one for 25. It found one for 1 of the 2 that had none.", "In 14 random cases with no spin in the narrower cells, VASP's r²SCAN+rVV10 gave the saddles' heights over their two ends within 0.008 eV of this program's on average (1.0% of their mean size), and 0.04 eV at worst."], "outcome": "On the lowest proposed path DFT couldn't converge this step's saddle, so the barrier is only an estimate, which may be too high or too low. The top is no stationary point: DFT relaxed it with its reacting coordinates held where PET-MAD's path was highest, and with springs on any other bond within the adsorbate that was about to part. ", "in_rev-vdW-DF2": {"apart": {"Ru(acac)3*": "no bond to the slab", "H*": "H to 1 Si"}, "at_the_top": {"bonds_to_the_slab_Å": {"C8–Si(l)": [2.05], "H14–Si(l)": [1.8], "O15–Si(l)": [1.76], "C36–Si(l)": [2.04], "C38–Si(l)": [1.94], "O43–Si(l)": [1.73]}, "own_bonds_Å": {"C2–C6": 1.5, "Ru1–O7": 2.02, "C6–O7": 1.26, "C6–C8": 1.5, "C8–C10": 1.47, "C10–C11": 1.41, "C11–H14": 1.29, "Ru1–O15": 2.17, "C10–O15": 1.39, "C16–C20": 1.51, "Ru1–O21": 1.99, "C20–O21": 1.28, "C20–C22": 1.4, "C22–C24": 1.4, "C24–C25": 1.51, "Ru1–O29": 2.01, "C24–O29": 1.28, "C30–C34": 1.5, "Ru1–O35": 2.03, "C34–O35": 1.26, "C34–C36": 1.48, "C36–C38": 1.54, "C38–C39": 1.52, "Ru1–O43": 2.16, "C38–O43": 1.5}, "bader_charge_e": -2.66, "bader_charges_e": {"Ru1": 1.38, "C2": 0.01, "C6": 0.78, "O7": -1.08, "C8": -0.47, "C10": 0.49, "C11": -0.03, "O15": -1.33, "C16": 0.02, "C20": 0.73, "O21": -1.06, "C22": -0.06, "C24": 0.73, "C25": 0.02, "O29": -1.07, "C30": -0.0, "C34": 0.82, "O35": -1.09, "C36": -0.51, "C38": -0.19, "C39": 0.02, "O43": -1.27}, "work_function_eV": {"the_layer_alone": 4.98, "with_it": 3.52}, "wavenumbers_cm-1": "449i 26 37 50 56 66 73 83 86 95 97 110 146 156 175 178 184 203 208 213 218 223 237 241 247 259 261 288 301 310 312 331 340 347 362 383 410 426 447 461 476 480 486 532 541 558 566 611 628 631 641 649 650 681 718 731 770 800 816 858 909 929 937 943 947 966 980 986 998 1001 1003 1008 1012 1015 1018 1040 1088 1109 1141 1154 1164 1186 1201 1233 1263 1275 1283 1335 1344 1348 1349 1356 1385 1394 1400 1401 1415 1416 1418 1422 1422 1423 1428 1451 1487 1508 1514 1517 1518 2888 2896 2913 2939 2942 2949 2951 2980 2991 3003 3004 3006 3007 3037 3044 3048 3049 3050 3089 3103", "structure_Å": "Ru1 0.00 0.00 4.51; C2 4.31 0.16 4.50; H3 5.09 -0.22 3.83; H4 4.44 -0.32 5.49; H5 4.42 1.24 4.62; C6 2.93 -0.19 4.01; O7 1.96 0.48 4.45; C8 2.74 -1.55 3.39; H9 3.52 -2.22 3.78; C10 1.42 -2.15 3.63; C11 1.25 -3.46 4.11; H12 0.23 -3.72 4.42; H13 2.04 -3.84 4.77; H14 1.38 -4.20 3.07; O15 0.30 -1.57 3.04; C16 0.15 2.84 7.69; H17 0.95 3.46 7.25; H18 -0.80 3.35 7.50; H19 0.31 2.75 8.77; C20 0.15 1.49 7.01; O21 -0.10 1.54 5.75; C22 0.40 0.33 7.75; H23 0.56 0.44 8.82; C24 0.48 -0.98 7.23; C25 0.71 -2.14 8.16; H26 1.63 -2.68 7.86; H27 -0.12 -2.86 8.07; H28 0.80 -1.83 9.20; O29 0.38 -1.30 6.00; C30 -4.28 -0.82 4.65; H31 -5.17 -0.18 4.60; H32 -4.14 -1.22 5.67; H33 -4.46 -1.68 3.97; C34 -3.04 -0.10 4.22; O35 -1.96 -0.49 4.74; C36 -3.18 0.97 3.20; H37 -4.07 1.57 3.46; C38 -2.01 1.97 3.04; C39 -1.97 2.99 4.16; H40 -2.04 2.51 5.15; H41 -2.82 3.68 4.04; H42 -1.04 3.57 4.12; O43 -0.69 1.27 2.90; Si(l) 3.07 -1.61 1.37; Si(l) 1.44 -4.62 1.31; Si(l) 0.02 -1.69 1.31; Si(l) -3.77 0.30 1.37; Si(l) -2.27 2.75 1.28; Si(l) -0.04 1.21 1.30"}}, "notes": ["Ru(acac)3* is bound differently on the clean face (Ru to 1 Ru; C to 1 Ru (×5); O to 1 Ru (×3)), so the two faces' values are of unlike states.", "Ru(acac)3* is taken as it lands from the gas, with no full bond from its Ru to the slab. A form with one may be much lower, and may be the one in which it lands on another face.", "Where a top lies below the reactants or the products, the barrier is only the rise to the higher of those.", "In RPBE the reactant lies above the free molecule at this structure, so barriers and rates from that state mean little there."], "doubts": ["Some of these results are doubtful; see the notes after them."], "notes_on_the_results": {"doubts": ["Ru(acac)3* moves distant atoms of the slab or the layer by up to 0.71 Å, so its energy may include a change of the face itself.", "In rev-vdW-DF2 2 of 4 starts of Ru(acac)3* didn't stay as they were. The lowest of those moved an atom of the surface by 1.8 Å, 0.06 eV below the given state, which may be short-lived.", "In rev-vdW-DF2 2 of 4 starts of H* didn't stay as they were. The lowest of those moved an atom of the surface by 1.8 Å, 0.24 eV above the given state.", "The top moves distant atoms of the slab or the layer by up to 0.55 Å, so its energy may include a change of the face itself."]}, "run_times": ["a search for a fragment's layers with the learned potential PET-MAD (137 atoms): 3,958 s on 16 vCPUs (AMD EPYC).", "anneals by molecular dynamics, and relaxations with a learned potential, and not DFT (120 atoms): 50 s on one shared H100.", "relaxations with a learned potential, and not DFT (120 atoms): 1 s on one shared H100.", "rev-vdW-DF2 relaxation of a slab in our DFT code, 5 runs (120 atoms): 157 to 324 s each on 16 vCPUs (AMD EPYC, Intel Xeon).", "rev-vdW-DF2 single point on a slab in our DFT code, with a search for lower electronic states, 2 runs (120 atoms): 242 to 1,094 s each on 16 vCPUs (Intel Xeon).", "a search for a fragment's poses with the learned potential PET-MAD (163 atoms): 2,716 s on 16 vCPUs (AMD EPYC).", "a search for a step's saddles with the learned potential PET-MAD, 3 runs (163 atoms): 2,647 to 6,658 s each on 16 vCPUs (Intel Xeon).", "rev-vdW-DF2 search for a saddle and its ends in our DFT code, with the learned potential PET-MAD choosing the steps, 2 runs (163 atoms): 5,435 to 9,709 s each on 16 vCPUs (Intel Xeon).", "a run of our DFT code that needed more memory, 2 runs (120 to 163 atoms): 539 to 551 s each on 16 vCPUs (Intel Xeon).", "rev-vdW-DF2 single point on a slab in our DFT code, with a search for lower electronic states, 2 runs (120 to 163 atoms): 1,274 to 1,443 s each on 32 vCPUs (Intel Xeon).", "r²SCAN+rVV10 single point on a slab in our DFT code, with a search for lower electronic states, 2 runs (120 to 163 atoms): 519 to 705 s each on 16 vCPUs (AMD EPYC, Intel Xeon).", "optB88-vdW single point on a slab in our DFT code, with a search for lower electronic states, 2 runs (120 to 163 atoms): 121 to 162 s each on 16 vCPUs (AMD EPYC).", "RPBE single point on a slab in our DFT code, with a search for lower electronic states, 2 runs (120 to 163 atoms): 141 to 517 s each on 16 vCPUs (AMD EPYC, Intel Xeon).", "rev-vdW-DF2 force constants of an adsorbate by finite differences in our DFT code, 8 runs (163 atoms): 1,380 to 5,797 s each on 16 vCPUs (AMD EPYC, Intel Xeon)."]}